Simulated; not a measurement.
{"material": "amorphous B₄₇Al₃₃Si₂₀ oxide", "nominal_atomic_percent": {"Al": 12.69, "B": 18.08, "O": 61.54, "Si": 7.69}, "how_its_cells_were_made": "The learned potential PET-MAD-S 1.6 cooled 6 melts of about 99 atoms (starting temperature 3200 to 4300 K) at 87 to 120 K/ps, with its pressure corrected to DFT's, to 45% of their starting temperature, and then to 300 K in a few ps. VASP, in r²SCAN+rVV10 without spin, then relaxed each glass's atoms and volume at 0 K. Springs kept the hot anions from pairing. So fast a quench leaves more disorder than a real glass has, and the composition may really crystallise or unmix.", "cell": "Number 2 of 6. One cell's values scatter about the glass's.", "atoms_in_the_cell": {"Al": 13, "B": 17, "O": 59, "Si": 7}, "structure": {"method": "A learned potential's quench, last relaxed in r²SCAN+rVV10 by our DFT code.", "cubic_cell_side_angstrom": 10.681, "positions_angstrom": {"Al": [[10.42, 4.67, 0.52], [1.06, 9.47, 5.53], [2.13, 3.57, 0.73], [8.78, 7.33, 1.46], [8.04, 0.3, 8.38], [0.5, 3.41, 3.53], [8.6, 9.86, 5.55], [5.26, 6.19, 6.01], [3.26, 7.92, 5.88], [5.91, 2.63, 2.04], [7.97, 0.38, 2.3], [7.07, 5.46, 2.8], [6.06, 9.4, 6.56]], "B": [[6.36, 9.95, 3.79], [10.4, 9.81, 1.42], [0.76, 7.73, 7.72], [3.65, 9.35, 0.82], [2.8, 2.65, 5.03], [6.61, 1.27, 10.45], [0.33, 8.16, 3.16], [6.57, 5.92, 10.66], [7.88, 9.69, 10.65], [5.12, 0.56, 8.55], [0.01, 6.05, 4.49], [9.53, 6.45, 6.74], [4.68, 0.39, 2.23], [2.74, 4.94, 6.37], [4.77, 4.8, 1.16], [3.53, 8.78, 3.14], [8.55, 3.0, 3.17]], "O": [[6.13, 2.35, 0.33], [9.86, 6.22, 0.76], [1.83, 2.46, 4.14], [0.4, 6.83, 3.44], [3.48, 6.07, 5.99], [4.12, 1.37, 8.94], [2.85, 9.88, 5.76], [6.1, 8.58, 3.59], [7.53, 2.12, 2.67], [6.07, 10.68, 2.62], [5.06, 10.19, 7.76], [0.75, 3.87, 1.8], [7.17, 6.11, 9.46], [5.01, 7.94, 6.38], [5.52, 10.37, 5.07], [1.53, 7.99, 6.55], [0.62, 9.82, 0.4], [8.26, 4.31, 3.2], [7.94, 8.81, 0.96], [3.52, 4.41, 1.26], [8.33, 5.93, 7.06], [3.04, 3.79, 5.75], [9.71, 2.46, 3.54], [3.72, 10.24, 3.34], [10.21, 9.99, 6.04], [5.86, 5.24, 7.28], [9.63, 0.14, 1.8], [7.21, 6.23, 1.16], [4.32, 10.51, 0.98], [1.25, 4.48, 10.05], [0.94, 9.14, 3.84], [3.39, 7.93, 4.13], [9.33, 3.51, 10.5], [0.4, 4.78, 4.59], [6.27, 6.15, 4.49], [10.24, 8.51, 2.05], [8.17, 7.01, 3.2], [9.11, 1.57, 8.66], [3.49, 8.43, 1.83], [5.68, 4.4, 2.22], [5.28, 5.45, 0.07], [10.34, 6.94, 7.74], [3.74, 1.64, 5.28], [7.54, 10.47, 6.81], [7.71, 3.75, 8.4], [1.74, 0.16, 8.93], [2.35, 2.0, 0.09], [4.52, 1.73, 2.49], [7.42, 0.34, 0.45], [6.42, 0.91, 9.1], [9.88, 6.66, 5.44], [8.22, 9.57, 9.37], [1.07, 8.32, 8.88], [1.9, 5.1, 7.44], [3.06, 9.06, 10.31], [10.31, 3.88, 8.07], [7.57, 8.32, 5.66], [1.99, 2.66, 8.25], [7.83, 10.28, 3.99]], "Si": [[3.91, 0.11, 4.91], [7.12, 7.56, 4.29], [2.54, 1.53, 9.26], [7.25, 5.26, 8.07], [9.12, 3.15, 8.95], [1.59, 9.51, 9.82], [1.18, 4.04, 8.45]]}}, "density": {"method": "The volume that VASP's r²SCAN+rVV10 gave after the learned potential's quench.", "known_error": "It was 4% from the measured density (root mean square) in 45 oxide glasses and dense films.", "g_per_cm3": 2.28}, "thermal_conductivity": {"method": "Calculated by the harmonic theory of Allen and Feldman, in r²SCAN+rVV10 without spin, by our plane-wave PAW DFT code. That relaxed the cell's atoms again at its volume, to 0.003 eV/Å, and found its force constants by perturbation theory, at 500 eV and Γ. They were interpolated to 4×4×4 wavevectors, with the long-ranged forces of the Born charges. A mode's diffusivity sums its couplings to the others by the heat flux, and we gave that sum's delta function a Gaussian's standard deviation of 1.8 meV, which is four spacings of the lower half of the modes. The modes have Bose–Einstein statistics, and the structure is frozen at every temperature. Anharmonicity, the long free paths of sound waves, any electrons' heat and a film's interfaces are left out.", "known_error": "It usually reads low, and it failed its check on films. For about 55 bulk oxide glasses at room temperature, it gave a median 0.8 of the measured value, and 0.65 to 1.1 for eight in ten. About a quarter of those were measured as diffusivities, which we multiplied by our own heat capacities. For 19 oxide and nitride films the median was 0.8 too, but that range was 0.5 to 1.6, and it predicted the changes between one laboratory's films no better than assuming none. In–Zn and In–Ga–Zn oxides read 0.45 to 0.75, and no oxide of Hf or Zr could be checked. Other temperatures are nearly unchecked, and the cold values can be much lower still, as Si₃N₄'s was at 100 K.", "at_300_k_w_per_m_k": 0.722, "along_x_y_and_z_at_300_k_w_per_m_k": [0.824, 0.677, 0.666], "by_temperature_w_per_m_k": {"100 K": 0.327, "150 K": 0.469, "200 K": 0.576, "250 K": 0.658, "300 K": 0.722, "400 K": 0.814, "500 K": 0.874, "600 K": 0.914}}, "dielectric_response": {"method": "Perturbation theory in r²SCAN+rVV10 by our DFT code, on a shifted 2×2×2 mesh, with the ions' part from the harmonic modes at Γ. One soft mode can dominate that part in a cell.", "known_error": "These weren't themselves checked against measurements. In 356 oxide cells both constants were a median 2% above those of a method in VASP, whose static constant erred by about 25% against measured oxides. That one was 1.6 to 1.8 times too high for five of nine films with much La or Zr, and only 0.4 to 0.6 of the four highest measured constants, those of Nb₂O₅, SrTa₂O₆, LaLuO₃ and a bismuth borate.", "electronic_dielectric_constant": 2.3, "static_dielectric_constant": 4.48, "mean_born_charges_e": {"Al": 2.71, "B": 2.23, "O": -1.62, "Si": 3.18}}, "run_times": ["r²SCAN+rVV10 relaxation, perturbation theory with a field and Allen–Feldman sums in our DFT code (96 atoms): 358 s on 16 vCPUs (AMD EPYC)."]}